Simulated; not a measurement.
{"series": "Core levels after adsorption of PH3 on bare Cu", "what_changes": "the face", "about": "These values are gathered from the members' own records, and the series may have further members that aren't given here. A pair of members is compared in the methods that have both. The methods disagree on it if two put it in opposite orders, each by more than any stated margin, and it's otherwise too close to tell if one is within that margin. Signs are counted likewise. A percentage is null where the mean size is within the margin. Agreement between methods doesn't show that they're right.", "quantities": [{"quantity": "P 2p3/2 binding energy from the Fermi level, in eV", "methods_and_checks": ["Plane-wave PAW DFT in VASP 6.6.1, as the difference of total energies with and without a core hole, corrected on a surface for the hole's periodic images. Each functional takes the same structure, which r²SCAN+rVV10 in our DFT code relaxed, mostly from a learned potential's proposal. Each element's binding energies are tied to one measured line, so the functionals' agreement on their size shows little, and it's their changes between members that test them. The runs have a frozen core, and on our test molecules r²SCAN's 2p shifts of Al, Si, P and S were on average 6 to 7% larger than all-electron PySCF's, by up to 0.6 eV, and some metals' were off by as large a share or more. A small shift whose initial- and final-state parts nearly cancel can be off by a larger one. A member with unlike atoms of an element gives the sort that its note names. Unless the quantity names an element, that atom can be of another element from one member to the next, as the one that binds comes first. Outside metals each face has its own zero, its vacuum level, so a change of binding energy between faces includes that of their potentials, and spectra wouldn't show it as it stands. Members can differ in their site and coverage, and their own records have the known errors."], "members": [{"member": "bare Cu(111)", "note": "2p3/2 of P in PH3, bonded to 3 H, and to Cu of the surface; its sort is unchecked against measurements", "r²SCAN": 131.02, "RPBE": 130.98, "PBEsol": 130.91}, {"member": "bare Cu(100)", "note": "2p3/2 of P in PH3, bonded to 3 H, and to Cu of the surface; its sort is unchecked against measurements", "r²SCAN": 131.1, "RPBE": 131.05, "PBEsol": 130.98}], "agreement": {"margin": 0.1, "all methods": {"on_each_member's_sign": {"agree": 2, "disagree": 0}, "on_each_pair's_order": {"agree": 0, "disagree": 0, "too_close_to_tell": 1}}, "RPBE against r²SCAN": {"on_each_member's_sign": {"agree": 2, "disagree": 0}, "on_each_pair's_order": {"agree": 0, "disagree": 0, "too_close_to_tell": 1}, "mean_difference": -0.045, "mean_absolute_difference_as_percent_of_the_mean_size": 0.0, "mean_absolute_difference_in_changes_between_members_as_percent_of_their_mean_size": null}, "PBEsol against r²SCAN": {"on_each_member's_sign": {"agree": 2, "disagree": 0}, "on_each_pair's_order": {"agree": 0, "disagree": 0, "too_close_to_tell": 1}, "mean_difference": -0.115, "mean_absolute_difference_as_percent_of_the_mean_size": 0.1, "mean_absolute_difference_in_changes_between_members_as_percent_of_their_mean_size": null}}}, {"quantity": "shift from free PH3's P bonded to 3 H, in eV", "methods_and_checks": ["Plane-wave PAW DFT in VASP 6.6.1, as the difference of total energies with and without a core hole, corrected on a surface for the hole's periodic images. Each functional takes the same structure, which r²SCAN+rVV10 in our DFT code relaxed, mostly from a learned potential's proposal. Each element's binding energies are tied to one measured line, so the functionals' agreement on their size shows little, and it's their changes between members that test them. The runs have a frozen core, and on our test molecules r²SCAN's 2p shifts of Al, Si, P and S were on average 6 to 7% larger than all-electron PySCF's, by up to 0.6 eV, and some metals' were off by as large a share or more. A small shift whose initial- and final-state parts nearly cancel can be off by a larger one. A member with unlike atoms of an element gives the sort that its note names. Unless the quantity names an element, that atom can be of another element from one member to the next, as the one that binds comes first. Outside metals each face has its own zero, its vacuum level, so a change of binding energy between faces includes that of their potentials, and spectra wouldn't show it as it stands. Members can differ in their site and coverage, and their own records have the known errors."], "members": [{"member": "bare Cu(111)", "note": "2p3/2 of P in PH3, bonded to 3 H, and to Cu of the surface; counted from free PH3's P bonded to 3 H; its sort is unchecked against measurements", "r²SCAN": -1.17, "RPBE": -1.45, "PBEsol": -1.21}, {"member": "bare Cu(100)", "note": "2p3/2 of P in PH3, bonded to 3 H, and to Cu of the surface; counted from free PH3's P bonded to 3 H; its sort is unchecked against measurements", "r²SCAN": -1.35, "RPBE": -1.61, "PBEsol": -1.38}], "agreement": {"margin": 0.1, "all methods": {"on_each_member's_sign": {"agree": 2, "disagree": 0}, "on_each_pair's_order": {"agree": 1, "disagree": 0}}, "RPBE against r²SCAN": {"on_each_member's_sign": {"agree": 2, "disagree": 0}, "on_each_pair's_order": {"agree": 1, "disagree": 0}, "mean_difference": -0.27, "mean_absolute_difference_as_percent_of_the_mean_size": 21.4, "mean_absolute_difference_in_changes_between_members_as_percent_of_their_mean_size": 11.1}, "PBEsol against r²SCAN": {"on_each_member's_sign": {"agree": 2, "disagree": 0}, "on_each_pair's_order": {"agree": 1, "disagree": 0}, "mean_difference": -0.035, "mean_absolute_difference_as_percent_of_the_mean_size": 2.8, "mean_absolute_difference_in_changes_between_members_as_percent_of_their_mean_size": 5.6}}}, {"quantity": "shift from the substrate's own line, of a surface atom that the species has changed, in eV", "methods_and_checks": ["Plane-wave PAW DFT in VASP 6.6.1, as the difference of total energies with and without a core hole, corrected on a surface for the hole's periodic images. Each functional takes the same structure, which r²SCAN+rVV10 in our DFT code relaxed, mostly from a learned potential's proposal. Each element's binding energies are tied to one measured line, so the functionals' agreement on their size shows little, and it's their changes between members that test them. The runs have a frozen core, and on our test molecules r²SCAN's 2p shifts of Al, Si, P and S were on average 6 to 7% larger than all-electron PySCF's, by up to 0.6 eV, and some metals' were off by as large a share or more. A small shift whose initial- and final-state parts nearly cancel can be off by a larger one. A member with unlike atoms of an element gives the sort that its note names. Unless the quantity names an element, that atom can be of another element from one member to the next, as the one that binds comes first. Outside metals each face has its own zero, its vacuum level, so a change of binding energy between faces includes that of their potentials, and spectra wouldn't show it as it stands. Members can differ in their site and coverage, and their own records have the known errors."], "members": [{"member": "bare Cu(111)", "note": "2p3/2 of surface Cu bonded to 9 Cu, and to P of the species; its sort is unchecked against measurements", "r²SCAN": 0.37, "RPBE": 0.37, "PBEsol": 0.36}, {"member": "bare Cu(100)", "note": "2p3/2 of surface Cu bonded to 8 Cu, and to P of the species; its sort is unchecked against measurements", "r²SCAN": 0.24, "RPBE": 0.23, "PBEsol": 0.22}], "agreement": {"margin": 0.1, "all methods": {"on_each_member's_sign": {"agree": 2, "disagree": 0}, "on_each_pair's_order": {"agree": 1, "disagree": 0}}, "RPBE against r²SCAN": {"on_each_member's_sign": {"agree": 2, "disagree": 0}, "on_each_pair's_order": {"agree": 1, "disagree": 0}, "mean_difference": -0.005, "mean_absolute_difference_as_percent_of_the_mean_size": 1.6, "mean_absolute_difference_in_changes_between_members_as_percent_of_their_mean_size": 7.7}, "PBEsol against r²SCAN": {"on_each_member's_sign": {"agree": 2, "disagree": 0}, "on_each_pair's_order": {"agree": 1, "disagree": 0}, "mean_difference": -0.015, "mean_absolute_difference_as_percent_of_the_mean_size": 4.9, "mean_absolute_difference_in_changes_between_members_as_percent_of_their_mean_size": 7.7}}}]}